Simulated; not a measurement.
{"formula": "TmMnO3", "space_group": "P6_3cm", "property": "effective masses", "method": {"name": "r²SCAN+U without spin–orbit coupling or phonons, as the bare bands' conductivity masses, averaged over each edge's carriers at 300 K", "program": "Our DFT code and BoltzTraP2 26.3.1"}, "notes": ["A carrier's mass is the harmonic mean over directions.", "The distance to the next band is the least at one k-point, among the states within 0.1 eV of the edge.", "The masses are averaged over magnetic domains.", "A density-of-states mass is that of one band with both spins which would hold as many carriers.", "Real 4f levels, which are left out, can lie within the gap, and then take the place of a band edge.", "The moments are held in their order, which a real crystal may have lost at 300 K. Another order, even of nearly the same energy, can halve or double a heavy mass.", "These masses can depend strongly on the U, and with the same U two codes differed by a quarter in one of our tests. Real carriers in such a crystal may hop as small polarons, which are left out.", "The remaining notes are on the crystal's structure and ground state.", "Tm is calculated as trivalent, with its 4f electrons held in the core, so their moment and levels are left out. Its PAW file is pslibrary's, regenerated with an added f projector that was set by agreement with VASP.", "Tm's empty 4f level may really lie below the conduction band, and narrow the gap.", "In our tests on oxides, the gap in r²SCAN with a U missed measured ones by 0.5 eV on average, and was about as often too wide as too narrow.", "r²SCAN+U can choose the wrong magnetic order, or give one to a crystal that really has none."], "caution": "Some of these results are doubtful; see the notes after them.", "structure": {"cell": {"a": 6.046, "c": 11.359}, "sites": [["Tm", "2a", 0, 0, 0], ["Tm", "4b", "1/3", "2/3", 0.0454], ["Mn", "6c", 0.3335, 0, 0.2758], ["O", "2a", 0, 0, 0.3014], ["O", "4b", "1/3", "2/3", 0.254], ["O", "6c", 0.3048, 0, 0.1111], ["O", "6c", 0.3614, 0, 0.4401]], "relaxed_in": "r²SCAN+U (U = 1.7 eV on Mn)", "starting_structure": "a calculated one from the Materials Project"}, "values": {"electron_mass_mₑ": 1.1, "electron_masses_by_direction_mₑ": {"in the ab plane": 0.73, "along c": 14}, "electron_density_of_states_mass_mₑ": 1.1, "effective_density_of_conduction_states_at_300_K_per_cm3": 2.9e+19, "conduction_bottom_at": "Γ", "distance_to_the_next_conduction_band_of_its_spin_eV": 0.0, "distance_to_the_conduction_bottom_of_the_other_spin_eV": 0.61, "hole_mass_mₑ": 5.9, "hole_masses_by_direction_mₑ": {"in the ab plane": 4.4, "along c": 20}, "hole_density_of_states_mass_mₑ": 5.4, "effective_density_of_valence_states_at_300_K_per_cm3": 3.1e+20, "valence_top_at": "Γ", "distance_to_the_next_valence_band_of_its_spin_eV": 0.0, "distance_to_the_valence_top_of_the_other_spin_eV": 0.49}, "ground_state": {"method": "r²SCAN+U", "program": "our DFT code", "energy_above_hull_meV_per_atom": 0, "magnetic_order_without_4f_moments": "ferrimagnetic", "kind_of_order_is_decided_in_this_method": false}, "notes_on_the_results": {"notes": ["The gap of these bands, 1.34 eV, is well under HSE06's, 2.66, but HSE06 can overstate the gaps of such compounds, so either may be the nearer.", "The remaining notes are on the crystal's structure and ground state.", "The magnetic order is undecided, since the lowest states are too close to rank with confidence.", "The gap depends on the order: in r²SCAN+U and on the same k-points, another state, with opposed spins and no net moment, has a gap that is 0.05 eV wider."], "on_the_method": {"known_error": "We have no test on magnets or on bands as narrow as its holes', whose masses depend strongly on the functional and the U, and whose real carriers often hop as small polarons."}}, "run_times": {"this_property": ["Our DFT code, r²SCAN+U single point with band energies, 7 runs (30 atoms, 144 k-points, spin-polarised): from 72 s (bands at 40 k-points) to 2.7 min (bands at 160 k-points) on 16 vCPUs, summing to 15 min.", "BoltzTraP2, band interpolation and Boltzmann transport (30 atoms, 8 bands, 332 irreducible k-points): 4 s on 4 vCPUs (Intel Xeon).", "Together these used 3.9 vCPU-hours."]}}